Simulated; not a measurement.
{"formula": "CaIrGa6", "space_group": "P4/mmm", "property": "Bader charges", "method": {"name": "r²SCAN, with Bader's analysis of the density", "program": "our DFT code", "known_error": "In our tests on over 100 crystals, our DFT code's and VASP's mean charges of an element differed by 0.01 e in the median, and by about 0.3 e at most, in perchlorates, where our DFT code's match a calculation with all the electrons."}, "notes": ["Sites are numbered by element in the order of the structure's list, and are given only where an element's atoms differ by 0.05 e or more.", "A Bader charge is not an oxidation state: in a salt it's usually smaller, and in an alloy it also counts how the atoms share the space.", "Our own script averages the atoms' charges, and gives any maximum of the density on a bond between two like atoms of a non-metal or metalloid to those atoms.", "Electrons between the atoms, as in an electride, count as an atom's unless the density has a maximum there.", "The values leave out spin–orbit coupling."], "values": {"mean_charges_e": {"Ca": 1.39, "Ir": -1.41, "Ga": 0.0}, "charges_of_unlike_sites_e": {"Ga1": -0.63, "Ga2": 0.32}, "mean_basin_volumes_Å3": {"Ca": 14.7, "Ir": 23.2, "Ga": 18.5}}, "structure": {"cell": {"a": 4.212, "c": 8.405}, "sites": [["Ca", "1a", 0, 0, 0], ["Ir", "1b", 0, 0, 0.5], ["Ga", "2h", 0.5, 0.5, 0.1443], ["Ga", "4i", 0, 0.5, 0.3314]], "relaxed_in": "r²SCAN", "starting_structure": "a calculated one from the Open Quantum Materials Database"}, "ground_state": {"method": "r²SCAN", "program": "our DFT code", "energy_above_hull_meV_per_atom": 17, "magnetic_order": "none"}, "run_times": {"this_property": ["Our DFT code, r²SCAN single point with Bader charges (8 atoms, 576 k-points): 27 s on 4 vCPUs (AMD EPYC)."]}}